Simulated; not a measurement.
{"formula": "Ac2FeRhO6", "space_group": "P2_1/c", "property": "altermagnetism and spin splitting", "method": {"name": "r²SCAN+U (U = 2.5 eV on Fe)", "program": "dft", "known_error": "Its classing of a given order agreed with a second analysis for all 137 antiferromagnets in our tests, so it is as sure as the calculated order and structure."}, "notes": ["The values leave out spin–orbit coupling.", "The remaining notes are on the crystal's structure and ground state.", "In our tests on oxides, the gap in r²SCAN with a U missed measured ones by 0.5 eV on average, and was about as often too wide as too narrow.", "r²SCAN+U can choose the wrong magnetic order, or give one to a crystal that really has none."], "structure": {"cell": {"a": 5.704, "b": 5.633, "c": 9.811, "beta": 125.5}, "sites": [["Fe", "2a", 0, 0, 0], ["Rh", "2d", 0.5, 0, 0.5], ["Ac", "4e", 0.247, 0.0174, 0.7504], ["O", "4e", 0.1938, 0.2311, 0.4673], ["O", "4e", 0.2346, 0.7272, 0.4673], ["O", "4e", 0.3078, 0.0047, 0.2472]], "relaxed_in": "r²SCAN+U (U = 2.5 eV on Fe)", "starting_structure": "a calculated one from the Alexandria database"}, "values": {"is_altermagnet": false, "largest_spin_moment_within_a_sphere_μB": 3.91, "best_other_order_less_best_altermagnet_meV_per_magnetic_atom": -29}, "ground_state": {"method": "r²SCAN+U", "program": "dft", "energy_above_hull_meV_per_atom": 0, "magnetic_order": "antiferromagnetic"}, "notes_on_the_results": {"notes": ["In the calculated order, spins are parallel out to 5.63 Å, and opposed in half of the Fe–Fe pairs at 5.66 Å and in all at 5.70 Å. The real crystal's pattern can be another.", "It isn't an altermagnet, since a translation takes one spin's atoms to the other's, which makes the two spins' bands the same at every k-point. Of the orders that were searched, the best altermagnet lies 29 meV per Fe higher. That compares the best order of each sort on the structure and k-points of the search's rougher runs, and so leaves out what each gains by relaxing."]}}